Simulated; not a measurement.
{"formula": "AgAlSnS4", "space_group": "I-4", "property": "band gap under pressure", "method": {"name": "r²SCAN, from cells of slightly less and more volume with the shape and atoms relaxed, at 0 K", "program": "dft", "known_error": "In our tests of r²SCAN on nine mostly stiff crystals without moments, the gap's dE/d ln V was on average 1.0 eV from the measured one and its dE/dP 7 meV per GPa, though a soft crystal's error per GPa can be many times that."}, "notes": ["The slopes leave out spin–orbit coupling, which can change them.", "The remaining notes are on the crystal's structure and ground state.", "r²SCAN puts Cu's and Ag's filled d levels too high, so such a compound's gap is typically 0.6 to 1.1 eV too narrow, and can close."], "caution": "Some of these results are doubtful; see the notes after them.", "values": {"gap_slope_with_pressure_meV_per_GPa": 80.8, "gap_slope_with_log_volume_eV": -2.87, "least_direct_gap_slope_with_log_volume_eV": -0.95, "hydrostatic_bulk_modulus_GPa": 35.5}, "structure": {"cell": {"a": 5.787, "c": 10.107}, "sites": [["Ag", "2a", 0, 0, 0], ["Al", "2c", 0, 0.5, 0.25], ["Sn", "2b", 0, 0, 0.5], ["S", "8g", 0.2292, 0.2493, 0.3603]], "relaxed_in": "r²SCAN", "starting_structure": "a calculated one, made by putting other elements into a structure from the Materials Project or the Crystallography Open Database and relaxing it with the learned potential PET-OMat"}, "ground_state": {"method": "r²SCAN", "program": "dft", "energy_above_hull_meV_per_atom": 28, "band_gap_eV": 2.04, "band_gap_with_spin_orbit_eV": 2.02, "magnetic_order": "none"}, "notes_on_the_results": {"notes": ["With 2% less and more volume (steps of 0.02 in ln V), and the shape and atoms relaxed, the pressure changes by +0.74 and −0.68 GPa, which is a bulk modulus of 35.5 GPa. Each 1% of volume changes a by 0.41% and c by 0.18%.", "The r²SCAN gap changes by +58 meV when squeezed and by −57 meV when stretched, so dE/d ln V is −2.87 eV and dE/dP is 80.8 meV per GPa.", "The least direct gap changes by +17 meV when squeezed and by −21 meV when stretched, so its dE/d ln V is −0.95 eV and its dE/dP is 26.7 meV per GPa.", "A slope of under 1 eV in the volume is within the method's error, so even its sign is unsure."]}, "run_times": {"this_property": ["r²SCAN relaxation in a fixed cell, 5 runs (7 atoms, 245 k-points): from 5 s (1 step) to 14 s (4 steps) on 16 vCPUs (AMD EPYC), summing to 39 s.", "r²SCAN single point with band energies, 3 runs (7 atoms, 4×4×4 k-mesh, bands at 46 k-points): 10 to 16 s each on 4 vCPUs (Intel Xeon), summing to 41 s.", "Together these used 13 vCPU-minutes."]}}